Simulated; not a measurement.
{"subject": "Diffusion of one Ru adatom at a B step (with a triangular microfacet), with Ag in every third site of its edge, of Ru(0001)", "series": ["Ru adatoms at a B step (with a triangular microfacet) of Ru(0001), with a solute in its edge, in which the solute changes"], "substrate": "The cell has AgRu₁₀₇ and one adatom, in 8.07 × 19.12 Å at 90°, and is 24.6 Å high. It was cut from the hcp crystal (a = 2.691 Å in PBEsol, and r²SCAN+rVV10's c/a of 1.577), with close-packed rows along x, and its lowest 54 atoms are held. The slab is the vicinal (1 0 -1 8) face, whose straight steps have no kinks and lie only four or five rows apart. The added element's arrangement is a chosen model, and wasn't compared with others, such as mixed, clustered or misfitted ones. The clean slab was relaxed in each semilocal method, also from one random shake, which found nothing lower by over 0.02 eV. No other reconstruction was tried, whatever the real face does.", "method": {"PBEsol": "Plane-wave PAW in the DFT code, with a cutoff of 420 eV (the middle of a smooth one), 4 × 2 k-points shifted off Γ, Gaussian smearing of 0.15 eV extrapolated to zero, and a dipole correction. Spin is collinear, with a free moment. Each site and saddle is converged to 0.03 eV/Å on DFT's own forces, and each saddle's DFT curvature along its path is negative or nearly zero, unless a doubt says otherwise. Forces had an SCF tolerance of 1e-6 eV an atom, which is looser than the default. Each energy had the default, and the program's search for lower electronic states. In a magnetic slab that search keeps the order of the slab's moments.", "r²SCAN+rVV10": "Converged in the same way at its own lattice constant (+0.2%), with a cutoff of 450 eV. Its points began at PBEsol's, and it had no search of its own for other sites or paths.", "RPBE": "Converged in the same way at its own lattice constant (+1.6%), with a cutoff of 420 eV. Its points began at PBEsol's, and it had no search of its own for other sites or paths.", "search": "The learned potential PET-MAD-S v1.6.0 and then PET-OMAD-S v1.0.0, corrected to this case's 55 PBEsol points, proposed the structures. From 31 unlike places it found 15 sites and traced 12 paths between sites, and 4 exchanges with one surface atom, of which DFT followed the lowest if it came within about 0.6 eV of the hops. Every energy here is DFT's, but which sites a saddle joins, and the stability of each point in other directions, rest on that corrected potential.", "left_out": "The energies have no zero-point or thermal part, and no spin–orbit coupling. The cell is neutral, and the surface has no defects but those named."}, "known_errors": ["Against 5 measured barriers along steps, r²SCAN+rVV10's median error is 35% (0.27 eV), and against 10 measured Ehrlich–Schwoebel barriers it is 0.15 eV (120% of their mean size), with 0.68 eV the worst. PBEsol's are 39% and 136%, and RPBE's 30% and 98%. Always guessing the median measured value would err by 18% and 0.05 eV (44%), so both miss our marks. It was noticed afterwards that one measured descent probably counts from a trap at the step's brink. Counted so, r²SCAN+rVV10's median error falls to 0.10 eV (85%), which still misses. Real steps have kinks, at which descent can be easier. On flat faces, mostly of metals, r²SCAN+rVV10's barriers have a median error of 26% against 87 measurements, which misses our mark of 20%.", "Against 26 measured adsorption energies of metal atoms, nearly all on metals, r²SCAN+rVV10's median error is 26% (0.53 eV; always guessing the measured median gives 15%), and it binds too strongly in 21. That misses our mark of 10%.", "A harder search from other starts, begun on another potential, was made for 7 random cases of this sort (1 slower one had not ended, and may do worse). It changed none of 27 barriers by over 0.03 eV, and 1 more had a value in only one of the searches. Rearranged structures are only met by chance, and it met one over 0.1 eV below the usual search's lowest in none of those cases.", "In 4 random cases at steps, one more layer with a finer k-mesh and more vacuum changed barriers by a mean of 0.02 eV (4% of their mean size) and at most 0.05 eV, and adsorption energies by a mean of 0.01 eV (1% or less of their mean size) and at most 0.01 eV. It changed one case's Ehrlich–Schwoebel barriers by more, from +0.09 to -0.06 eV by a hop, and from -0.07 to -0.16 by exchange. Wider terraces weren't tried. "], "meanings": "An adsorption energy is from the clean slab and the free atom, and is negative where the atom binds. The terrace's hop runs along the step, between the first and second rows behind the edge's own. A barrier for descending counts from the lowest site at the brink, or from the terrace's if the brink has none. An Ehrlich–Schwoebel barrier is the descent's saddle less that of the terrace's hop. In an exchange the adatom takes the place of an atom of the edge, and pushes it out to the step's foot. Exchange on the terrace and along the foot isn't covered, though on some (100) faces it is the terrace's easier move.", "doubts": ["Some of these results are doubtful; see the notes after them."], "energies_eV": {"barrier for hopping along the step's foot": {"PBEsol": 1.114, "r²SCAN+rVV10": 1.003, "RPBE": 0.892}, "barrier for descending by a hop": {"PBEsol": 1.043, "r²SCAN+rVV10": 0.97, "RPBE": 0.861}, "barrier for descending by exchange": {"PBEsol": 0.633, "r²SCAN+rVV10": 0.613, "RPBE": 0.606}, "energy at the step's foot, from the terrace": {"PBEsol": -0.67, "r²SCAN+rVV10": -0.67, "RPBE": -0.466}, "adsorption energy at the step's foot": {"PBEsol": -6.828, "r²SCAN+rVV10": -5.819, "RPBE": -5.164}, "adsorption energy in the rearranged structure": {"PBEsol": -7.717}}, "agreement_between_methods": ["The barrier for hopping along the step's foot spans 0.222 eV among these 3 methods, or 22% of their mean size.", "They disagree on the sign of the Ehrlich–Schwoebel barrier, by exchange.", "The adsorption energy at the step's foot spans 1.664 eV among these 3 methods, or 28% of their mean size.", "Of descent by a hop and descent by exchange, descent by exchange is lower in PBEsol, r²SCAN+rVV10 and RPBE."], "rates_per_second": {"about": "At 25, 100, 250 and 400 °C, for crossing one copy of that saddle from the site that its barrier counts from, by transition-state theory with no tunnelling or recrossing. Every method takes PBEsol's prefactors, which treat the adatom alone, on a held slab, as a quantum harmonic oscillator. The prefactors haven't been checked against measurements, and an error of 0.1 eV in a barrier changes a rate 49-fold at 25 °C and 5.6-fold at 400 °C.", "hopping on the terrace": {"prefactor": "3.4e12, 3.4e12, 3.3e12, 3.3e12 (from vibrations of 3.5, 3.7 and 6.7 THz at the site, and 4.2 and 6.1 THz across the saddle)", "PBEsol": "1.6e-2, 1.2e1, 2.3e4, 1.5e6", "r²SCAN+rVV10": "2.1e2, 2.3e4, 5.1e6, 1.0e8", "RPBE": "2.0e-1, 8.9e1, 9.6e4, 4.6e6", "fastest_over_slowest": "1.3e4, 1.9e3, 2.2e2, 66"}, "hopping along the step's foot": {"prefactor": "1.9e12, 1.9e12, 1.9e12, 1.9e12 (from vibrations of 1.8, 3.6 and 6.1 THz at the site, and 3.4 and 6.3 THz across the saddle)", "PBEsol": "2.8e-7, 1.7e-3, 3.5e1, 8.6e3", "r²SCAN+rVV10": "2.1e-5, 5.4e-2, 4.1e2, 5.8e4", "RPBE": "1.6e-3, 1.7e0, 4.8e3, 3.9e5", "fastest_over_slowest": "5.7e3, 1.0e3, 1.4e2, 46"}, "descending by a hop": {"prefactor": "3.2e12, 3.2e12, 3.1e12, 3.1e12 (from vibrations of 3.4, 3.6 and 6.6 THz at the site, and 3.8 and 6.7 THz across the saddle)", "PBEsol": "7.4e-6, 2.6e-2, 2.8e2, 4.9e4", "r²SCAN+rVV10": "1.3e-4, 2.5e-1, 1.4e3, 1.7e5", "RPBE": "8.8e-3, 7.4e0, 1.6e4, 1.1e6", "fastest_over_slowest": "1.2e3, 2.9e2, 57, 23"}, "descending by exchange": {"prefactor": "3.4e12, 3.4e12, 3.3e12, 3.3e12 (assumed to be that for hopping on the terrace, so these rates may be tenfold off or more)", "PBEsol": "6.7e1, 9.5e3, 2.7e6, 6.1e7", "r²SCAN+rVV10": "1.5e2, 1.8e4, 4.2e6, 8.6e7", "RPBE": "1.9e2, 2.2e4, 4.9e6, 9.7e7", "fastest_over_slowest": "2.9, 2.3, 1.8, 1.6"}}, "sites_and_saddles_in_PBEsol": {"terrace site": {"nearest_neighbours_A": "1 Ru at 2.34, 2 Ru at 2.37", "distance_beyond_the_edge's_row_A": -3.72, "height_over_the_edge's_row_A": 1.74, "most_displaced_atom_of_the_slab": "Ru, by 0.17 Å", "adatom's_Bader_charge_e": -0.05, "adatom's_Hirshfeld_moment_muB": 0.0, "change_in_the_work_function_eV": -0.27, "atoms_around_the_adatom_A": "Ru 0.00 0.00 0.00; Ru 0.00 1.97 -1.25; Ru 1.46 -0.51 -1.80; Ru -1.46 -0.51 -1.80; Ru 2.69 1.80 -1.33; Ru -2.69 1.80 -1.33; Ru 0.00 -2.73 -2.36; Ru 0.00 0.78 -3.66"}, "saddle on the terrace": {"nearest_neighbours_A": "1 Ru at 2.27, 1 Ru at 2.29, 1 Ru at 2.62", "distance_beyond_the_edge's_row_A": -3.21, "height_over_the_edge's_row_A": 1.71, "most_displaced_atom_of_the_slab": "Ru, by 0.32 Å", "adatom's_Bader_charge_e": -0.06, "adatom's_Hirshfeld_moment_muB": 0.0, "change_in_the_work_function_eV": -0.23, "adatom's_rough_share_of_the_motion_along_the_path": 0.84, "atoms_around_the_adatom_A": "Ru 0.00 0.00 0.00; Ru 1.03 1.54 -1.32; Ru -0.58 -1.11 -1.92; Ru -1.82 1.36 -1.32; Ru 2.22 -0.96 -1.89; Ru -0.48 3.56 -0.94; Ru 0.87 0.29 -3.71; Ru -3.20 -0.93 -1.91; Ru 3.61 1.32 -1.42; Ru 0.87 -3.22 -2.45; Ru -0.44 2.55 -3.23; Ru -1.80 0.28 -3.74"}, "site at the brink": {"energy_over_the_terrace_site_eV": 0.186, "nearest_neighbours_A": "2 Ru at 2.35, 1 Ru at 2.38", "distance_beyond_the_edge's_row_A": -1.37, "height_over_the_edge's_row_A": 1.71, "most_displaced_atom_of_the_slab": "Ru, by 0.18 Å", "adatom's_Bader_charge_e": -0.07, "adatom's_Hirshfeld_moment_muB": 0.0, "change_in_the_work_function_eV": -0.23, "atoms_around_the_adatom_A": "Ru 0.00 0.00 0.00; Ru 0.06 1.89 -1.40; Ru -1.43 -0.58 -1.78; Ru 1.46 -0.55 -1.79; Ru 2.59 1.73 -1.35; Ag -2.70 1.83 -1.02; Ru 0.00 -2.74 -2.32; Ru -0.01 0.73 -3.64"}, "saddle of the descent by a hop": {"energy_over_the_terrace_site_eV": 1.23, "nearest_neighbours_A": "2 Ru at 2.26", "distance_beyond_the_edge's_row_A": 0.92, "height_over_the_edge's_row_A": 1.56, "most_displaced_atom_of_the_slab": "Ru, by 0.11 Å", "adatom's_Bader_charge_e": -0.02, "adatom's_Hirshfeld_moment_muB": 0.63, "cell's_moment_muB": 0.76, "change_in_the_work_function_eV": -0.24, "adatom's_rough_share_of_the_motion_along_the_path": 0.97, "atoms_around_the_adatom_A": "Ru 0.00 0.00 0.00; Ru -1.37 -0.54 -1.71; Ru 1.37 -0.54 -1.71; Ru 0.00 -2.74 -2.17; Ru 0.00 0.82 -3.45; Ag -4.04 -0.45 -1.40"}, "saddle of the descent by exchange": {"energy_over_the_terrace_site_eV": 0.819, "nearest_neighbours_A": "1 Ru at 2.31, 1 Ru at 2.35, 1 Ru at 2.40", "distance_beyond_the_edge's_row_A": -0.68, "height_over_the_edge's_row_A": 1.1, "most_displaced_atom_of_the_slab": "Ru, by 1.37 Å, with its neighbours 1 Ru at 2.31, 1 Ru at 2.39, 1 Ru at 2.52, 1 Ru at 2.73 Å", "adatom's_Bader_charge_e": -0.01, "adatom's_Hirshfeld_moment_muB": 0.0, "change_in_the_work_function_eV": -0.1, "adatom's_rough_share_of_the_motion_along_the_path": 0.59, "atoms_around_the_adatom_A": "Ru 0.00 0.00 0.00; Ru 0.49 2.19 -0.56; Ru -1.35 -1.35 -1.37; Ru 1.51 -1.27 -1.36; Ag -2.57 1.04 -0.59; Ru 2.70 1.05 -0.94; Ru 0.07 -0.03 -3.18; Ru -1.22 2.27 -2.69; Ru 1.42 2.26 -2.76; Ru 0.07 -3.54 -1.89; Ru -2.60 -0.02 -3.21"}, "site at the step's foot": {"energy_over_the_terrace_site_eV": -0.67, "nearest_neighbours_A": "1 Ru at 2.47, 2 Ru at 2.48, 2 Ru at 2.65", "distance_beyond_the_edge's_row_A": 2.4, "height_over_the_edge's_row_A": -0.12, "most_displaced_atom_of_the_slab": "Ru, by 0.11 Å", "adatom's_Bader_charge_e": -0.06, "adatom's_Hirshfeld_moment_muB": 0.0, "change_in_the_work_function_eV": -0.06, "atoms_around_the_adatom_A": "Ru 0.00 0.00 0.00; Ru 0.00 -1.07 -2.23; Ru -1.39 1.24 -1.63; Ru 1.39 1.23 -1.64; Ru -1.25 -2.30 -0.40; Ru 1.25 -2.30 -0.40; Ru -2.71 -1.01 -2.19; Ru 2.71 -1.01 -2.19; Ru 0.00 3.54 -1.20; Ru 0.00 0.96 -3.88"}, "saddle along the step's foot": {"energy_over_the_terrace_site_eV": 0.445, "nearest_neighbours_A": "1 Ru at 2.36, 1 Ru at 2.55, 1 Ag at 2.59, 1 Ru at 2.64, 1 Ru at 2.67", "distance_beyond_the_edge's_row_A": 1.62, "height_over_the_edge's_row_A": -0.05, "most_displaced_atom_of_the_slab": "Ag, by 1.30 Å, with its neighbours 1 Ru at 2.59, 1 Ru at 2.65, 1 Ru at 2.73, 1 Ru at 3.00 Å", "adatom's_Bader_charge_e": -0.02, "adatom's_Hirshfeld_moment_muB": 0.0, "change_in_the_work_function_eV": -0.06, "adatom's_rough_share_of_the_motion_along_the_path": 0.65, "atoms_around_the_adatom_A": "Ru 0.00 0.00 0.00; Ru -0.91 -0.27 -2.16; Ru 0.44 1.98 -1.55; Ag 0.54 -2.34 0.98; Ru 1.73 -0.26 -1.97; Ru -2.19 -1.49 -0.30; Ru -2.26 1.99 -1.59; Ru 3.17 -1.60 -0.26; Ru 0.44 -2.53 -2.59; Ru -0.94 -3.82 -0.77; Ru 3.12 2.01 -1.59; Ru -3.62 -0.25 -2.03"}, "rearranged structure": {"energy_over_the_terrace_site_eV": -1.558, "nearest_neighbours_A": "1 Ru at 2.50, 1 Ru at 2.58, 2 Ru at 2.59, 1 Ru at 2.63, 1 Ru at 2.67, 1 Ru at 2.72, 1 Ag at 2.82", "distance_beyond_the_edge's_row_A": -0.0, "height_over_the_edge's_row_A": 0.04, "most_displaced_atom_of_the_slab": "Ag, by 2.64 Å, with its neighbours 1 Ru at 2.72, 1 Ru at 2.77, 1 Ru at 2.78, 1 Ru at 2.82, 1 Ru at 2.83 Å", "adatom's_Bader_charge_e": -0.06, "adatom's_Hirshfeld_moment_muB": 0.0, "change_in_the_work_function_eV": -0.06, "atoms_around_the_adatom_A": "Ru 0.00 0.00 0.00; Ru -0.02 -0.95 -2.31; Ru 1.33 -2.15 -0.50; Ru -1.36 -2.14 -0.49; Ru 1.33 1.36 -1.76; Ru -1.36 1.35 -1.80; Ru 2.67 0.00 -0.02; Ru -2.72 0.00 0.00; Ag -1.35 2.36 0.73; Ru 2.67 -0.96 -2.31; Ru -2.71 -0.95 -2.31; Ru 0.00 3.62 -1.34; Ru -0.01 1.05 -4.04"}}, "clean_surface": {"work_function_eV": {"PBEsol": 4.83, "r²SCAN+rVV10": 4.8, "RPBE": 4.52}, "largest_Hirshfeld_moment_of_an_atom_muB": {"PBEsol": 0.0, "r²SCAN+rVV10": 0.9, "RPBE": 0.0}}, "free_atom": {"moment_muB": {"PBEsol": 4.0, "r²SCAN+rVV10": 4.0, "RPBE": 4.0}}, "notes_on_the_results": {"doubts": ["The search met a structure in which the atom has gone beneath the surface, or displaced or reacted with its atoms, and which is 0.89 eV lower in PBEsol. So any barriers are those of a metastable adatom, and the barrier to that structure, which wasn't calculated, may be lower.", "For the saddle on the terrace, the program warned in r²SCAN+rVV10 that a lower magnetic order may exist.", "For the terrace site, saddle on the terrace, site at the brink, saddle of the descent by a hop, saddle of the descent by exchange, site at the step's foot and saddle along the step's foot, the program warned in r²SCAN+rVV10 that it couldn't confirm the electronic state as the lowest.", "The methods give the adatom unlike spins at its lowest site, with 0.0 μB in PBEsol, 1.6 μB in r²SCAN+rVV10 and 0.0 μB in RPBE.", "The clean slab is magnetic in r²SCAN+rVV10 (up to 0.90 μB on an atom), but not in PBEsol and RPBE. That magnetism may be an error of the functional, which its values then carry."]}, "run_times": ["r²SCAN+rVV10 relaxation of a bulk metal in the DFT code (2 atoms): 12 s on 8 vCPUs (AMD EPYC).", "r²SCAN+rVV10 relaxation of a clean slab (108 atoms): 7,416 s on 16 vCPUs (AMD EPYC).", "PBEsol relaxation of a bulk metal in the DFT code (2 atoms): 8 s on 8 vCPUs (AMD EPYC).", "PBEsol relaxation of a clean slab, 2 runs (108 atoms): 454 to 921 s each on 16 vCPUs (AMD EPYC, Intel Xeon).", "search for sites and paths on the learned potential PET-MAD-S v1.6.0 (109 atoms): 887 s on 8 vCPUs (AMD EPYC).", "PBEsol single points that steer the search in the DFT code, 14 runs (109 atoms): 279 to 878 s each on 16 vCPUs (AMD EPYC, Intel Xeon).", "search for sites and paths on the learned potential PET-OMAD-S v1.0.0, corrected to the DFT points so far, 2 runs (109 atoms): 253 to 1,265 s each on 8 vCPUs (AMD EPYC, Intel Xeon).", "search for sites and paths on the learned potential PET-OMAD-S v1.0.0, corrected to the DFT points so far (109 atoms): 577 s on 16 vCPUs (AMD EPYC).", "PBEsol points that settle a minimum, and its search for lower states, in the DFT code, 4 runs (109 atoms): 578 to 981 s each on 16 vCPUs (AMD EPYC, Intel Xeon).", "PBEsol points that settle a saddle, and its search for lower states, in the DFT code, 4 runs (109 atoms): 1,317 to 3,977 s each on 16 vCPUs (AMD EPYC, Intel Xeon).", "PBEsol single point of a clean slab, with the search for lower states, in the DFT code (108 atoms): 457 s on 16 vCPUs (AMD EPYC).", "PBEsol states of a free atom in the DFT code (1 atoms): 14 s on 8 vCPUs (AMD EPYC).", "PBEsol single points for the adatom's vibrations in the DFT code, 6 runs (109 atoms): 333 to 991 s each on 16 vCPUs (AMD EPYC, Intel Xeon).", "r²SCAN+rVV10 single point of a clean slab, with the search for lower states, in the DFT code (108 atoms): 8,858 s on 16 vCPUs (AMD EPYC).", "r²SCAN+rVV10 states of a free atom in the DFT code (1 atoms): 40 s on 8 vCPUs (AMD EPYC).", "r²SCAN+rVV10 points that settle a minimum, and its search for lower states, in the DFT code, 3 runs (109 atoms): 2,718 to 4,217 s each on 32 vCPUs (AMD EPYC).", "r²SCAN+rVV10 points that settle a saddle, and its search for lower states, in the DFT code, 4 runs (109 atoms): 3,759 to 5,049 s each on 32 vCPUs (AMD EPYC).", "RPBE relaxation of a bulk metal in the DFT code (2 atoms): 8 s on 8 vCPUs (AMD EPYC).", "RPBE relaxation of a clean slab, 2 runs (108 atoms): 343 to 1,271 s each on 16 vCPUs (Intel Xeon).", "RPBE single point of a clean slab, with the search for lower states, in the DFT code (108 atoms): 675 s on 16 vCPUs (AMD EPYC).", "RPBE states of a free atom in the DFT code (1 atoms): 16 s on 8 vCPUs (AMD EPYC).", "RPBE points that settle a minimum, and its search for lower states, in the DFT code, 3 runs (109 atoms): 574 to 1,169 s each on 16 vCPUs (AMD EPYC, Intel Xeon).", "RPBE points that settle a saddle, and its search for lower states, in the DFT code, 4 runs (109 atoms): 808 to 2,103 s each on 16 vCPUs (AMD EPYC, Intel Xeon)."]}